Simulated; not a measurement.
{"formula": "Mn7B3", "space_group": "P6_3mc", "property": "electric field gradients and quadrupole couplings", "method": {"name": "r²SCAN", "program": "dft", "known_error": "In our tests on 74 crystals, none a known magnet or with a U, 83 quadrupole couplings lay typically 10% from the measured ones, but small ones can be far off, and in four salts with nearly degenerate d orbitals Fe's Mössbauer splittings were mostly 1.6 to 3 times too large."}, "notes": ["The gradients are for atoms at rest. Vzz is the tensor's principal value of largest size. A coupling is the size of eQVzz/h, for the isotope's tabulated quadrupole moment Q (Stone, IAEA, INDC(NDS)-0833, 2021). A site's number counts its element's sites in the structure's order.", "The remaining notes are on the crystal's structure and ground state.", "r²SCAN can give a metal moments that are too large, or that the real one lacks, and can choose the wrong order."], "caution": "Some of these results are doubtful; see the notes after them.", "structure": {"cell": {"a": 7.388, "c": 4.427}, "sites": [["Mn", "2b", "1/3", "2/3", 0], ["Mn", "6c", 0.1294, 0.8706, 0.2267], ["Mn", "6c", 0.4593, 0.5407, 0.4995], ["B", "6c", 0.1834, 0.8166, 0.7654]], "relaxed_in": "r²SCAN", "starting_structure": "a guess, made by putting other elements into another crystal's structure, and relaxing or resizing it with learned potentials"}, "values": {"sites": {"Mn1": {"Vzz_1e21_V_per_m2": -2.75, "asymmetry": 0.0, "isotope": "55Mn", "quadrupole_coupling_size_MHz": 21.9, "highest_NQR_line_MHz": 6.57}, "Mn2": {"Vzz_1e21_V_per_m2": 3.47, "asymmetry": 0.86, "isotope": "55Mn", "quadrupole_coupling_size_MHz": 27.7, "highest_NQR_line_MHz": 7.5}, "Mn3": {"Vzz_1e21_V_per_m2": -2.18, "asymmetry": 0.22, "isotope": "55Mn", "quadrupole_coupling_size_MHz": 17.4, "highest_NQR_line_MHz": 5.17}, "B": {"Vzz_1e21_V_per_m2": -0.65, "asymmetry": 0.0, "Vzz_axis": "at 48° to its shortest bond (to Mn)", "isotope": "11B", "quadrupole_coupling_size_MHz": 0.639, "highest_NQR_line_MHz": 0.32}}}, "ground_state": {"method": "r²SCAN", "program": "dft", "energy_above_hull_meV_per_atom": 105, "magnetic_order": "ferrimagnetic"}, "notes_on_the_results": {"notes": ["Among the atoms of B, Vzz lies along 6 different directions.", "By Löwdin's projections, B's p orbital along the axis of Vzz holds 1.05 electrons, and the two across it 0.99 each on average. These counts move charge from anions to cations, so they compare only between sites with like neighbours, and to about 0.03 electron. In our tests an imbalance of under 0.2 electron followed the gradient poorly.", "At Mn1, Mn2 and Mn3, a coarser mesh of k-points may change the gradient by up to a quarter, or by 0.04 × 10²¹ V/m² where it is small.", "The gradients are those of the magnetic state, whose order, uneven filling of the orbitals or slight distortion can give a site a gradient or an asymmetry that the structure's symmetry forbids. Where it makes a site's atoms differ, the largest is given. Vzz runs from −0.65 to −0.57 at B, from −2.75 to −1.63 at Mn1, from −3.26 to +3.47 at Mn2 and from −2.18 to +1.38 at Mn3. An NQR line leaves out the hyperfine field of that order, which would split it.", "Where the asymmetry is near 1, Vzz's sign and axis say little.", "The remaining notes are on the crystal's structure and ground state.", "In its magnetic order, a distortion shifts atoms by up to 0.06 Å, which is averaged out in the structure that is given."]}, "run_times": {"this_property": ["r²SCAN single point with electric field gradients, 2 runs (20 atoms, spin-polarised): 1.8 min (528 k-points) and 2.6 min (1,125 k-points) on 16 vCPUs (Intel Xeon).", "r²SCAN single point (20 atoms, 528 k-points, spin-polarised): 2.2 min on 16 vCPUs (Intel Xeon).", "Together these used 1.8 vCPU-hours."]}}